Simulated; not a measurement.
{"formula": "Sr2ZnWO6", "space_group": "P2_1/c", "property": "point defect", "of": {"defect": "La on Sr's site"}, "method": {"name": "r²SCAN supercell at one k-point, searched from several starting structures in PBEsol, corrected for its size, and set against HSE06's band edges", "program": "VASP 6.6.1, with our DFT code for the band edges and the permittivity, and pydefect 0.10.1 for the correction"}, "notes": ["Charges from +1 to −1 were calculated, in a supercell of 80 atoms whose images lie 11.2 Å apart. There, at one mean-value k-point, away from Γ, VASP relaxed ten defect structures with PBEsol, and then, with r²SCAN, the best at each charge that the defect held. A relaxation stops, often at its first step in the second functional, once it is predicted to gain under 4 meV more in the first or 8 meV in the second, and that gain is counted. One that runs out of steps may have up to 50 meV left. The size correction (after Kumagai and Oba) uses a static permittivity of 25 to 32 by axis.", "Only the nearest neighbours are listed, so longer bonds may be left out. In such a compound of W, HSE06's gap may be too wide as well as too narrow, and the levels' depths err with it. The edges' error also passes into the formation energies of charged states, and of those with a shallow or localised carrier.", "The remaining notes are on the crystal's structure and ground state.", "In a wide-gap oxide of Ti, V, Nb, Ta, Mo or W, the gap in r²SCAN is typically 0 to 15% below the measured edge of absorption, by our tests.", "With spin–orbit coupling a gap in r²SCAN is usually too narrow, so it needn't be nearer the real one than the gap without."], "caution": "Some of these results are doubtful; see the notes after them.", "structure": {"cell": {"a": 5.627, "b": 5.607, "c": 9.713, "beta": 125.35}, "sites": [["Sr", "4e", 0.2524, 0.017, 0.7495], ["Zn", "2a", 0, 0, 0], ["W", "2d", 0.5, 0, 0.5], ["O", "4e", 0.2077, 0.0063, 0.2609], ["O", "4e", 0.2666, 0.7173, 0.0273], ["O", "4e", 0.3125, 0.2373, 0.0279]], "relaxed_in": "r²SCAN", "starting_structure": "a measured one from the Crystallography Open Database"}, "values": {"host_band_gap_eV": 4.58, "stable_charges": [1, 0], "further_charges_may_be_stable": true, "transition_levels": [{"charges": "+1/0", "above_valence_band_eV": 3.72, "below_conduction_band_eV": 0.86, "kind": "electron localised at the defect"}], "formation_energy_with_fermi_level_at_valence_band_top_eV": {"+1": -3.23, "0": 0.49}, "formation_energy_with_fermi_level_in_mid_gap_eV": -0.94, "growth_for_these_energies": {"favours_the_defect": "most", "chemical_potentials_from_elements_at_0_K_eV": {"La": -4.46, "Sr": -3.2}, "in_equilibrium_with": ["elemental Zn", "solid ZnO from the Materials Project", "solid SrWO₄ from the Materials Project", "solid SrLa₂WO₇ from the Materials Project"]}, "unpaired_electrons": {"+1": 0, "0": 1}, "capture_of_a_carrier": {"charge_before": 0, "captures": "hole", "zero_phonon_line_eV": 3.72, "relaxation_energy_eV": 0.89, "mean_phonon_energy_meV": 76, "huang_rhys_factor": 11.6, "classical_barrier_to_nonradiative_capture_eV": 2.26, "emission_peak_if_radiative_eV": 2.83, "emission_width_at_300_K_eV": 0.65}}, "ground_state": {"method": "r²SCAN", "program": "our DFT code", "energy_above_hull_meV_per_atom": 0, "magnetic_order": "none"}, "notes_on_the_results": {"notes": ["The perfect crystal gains by a distortion that a defect or a carrier set off in another calculation, so it is probably unstable at 0 K, and these numbers are for the undistorted form.", "Aligned by the mean electrostatic potential, HSE06's valence-band top lies 0.88 eV below r²SCAN's, and its conduction-band bottom 0.37 eV above r²SCAN's, whose gap is 3.32 eV with the supercell's settings. These values leave out spin–orbit coupling, which narrows the ground state's gap by 0.10 eV. Unless it is said below, a deep level stays put while those edges move, so its depth changes by that edge's shift.", "At the level (+1/0) the electron is localised on a single W (one with 6 O neighbours). Its energy is taken from the orbital that it fills, in the distorted cell with that orbital empty, since r²SCAN would spread it out, and moves with the conduction-band bottom from r²SCAN to HSE06. It isn't known whether the defect can turn negative, since no starting structure put a second electron into the first one's distortion.", "At a charge of +1, it has 9 O at 2.46 to 2.96 Å, where Sr had 9 O at 2.54 to 2.95 Å. At a charge of 0 the defect has the localised electron. 70% of its orbital is on one W, with 12% in all on two O nearby. The W's 6 bonds to O, of 1.91 to 1.95 Å, lengthen by between 0.00 and 0.07 Å.", "At a charge of 0 the defect can capture a hole from the valence-band top, which frees 3.72 eV. The atoms then move, by 2.1 amu^½ Å in mass-weighted distance, and give 0.89 eV to phonons, so the emission peaks at 2.83 eV. Of that relaxation, 0.35 eV is the correction for the cell's size, mostly for the ions' polarisation beyond it. The motion and its forces are only those within the cell. By the forces that set off that motion, the phonons' mean energy is 76 meV, and so the Huang–Rhys factor is 12. That makes the band 0.61 eV wide at half its height in the cold, and 0.65 eV at 300 K. The two states' parabolas cross 2.3 eV up, which is the classical barrier to capture without light. Any error in HSE06's gap passes into these energies. Stiff modes rule the phonons' mean energy, so the Huang–Rhys factor is a lower bound. The hole is taken from its band's edge, though by this method it first traps itself in this crystal, by 0.48 eV, which would lower the zero-phonon line by as much. In our tests in GaN, this method's emission peaks were 0.15 to 0.9 eV too low.", "Where La has a partly filled d or f shell, its levels are less sure, since r²SCAN misplaces such a shell. At a charge of −1 the extra electrons spread widely from each of the search's usual starting structures that settled in PBEsol, whose conduction band lies too low. So four distorted starting structures were relaxed again at a k-point where that band lies 0.08 eV higher. None gave a settled structure with those electrons localised in the gap. A DX centre isn't ruled out.", "By this method an electron also traps itself in the perfect crystal, by 0.57 eV, so no more than the rest of its depth binds it to the defect.", "O₂ is taken as no richer than at 1000 K and 1 bar, and all else is at 0 K. With the Fermi level less than 3.23 eV above the valence-band top its energy is below zero, so it would form until it had pushed the Fermi level back."], "on_the_method": {"known_error": "Twenty donors' levels were 0.15 eV from measured ones on average, but the seven deeper than 0.1 eV were 0.4 off and the worst 1.4; formation energies were 0.5 eV off for Schottky and Frenkel pairs, nearly all in halides, and a like calculation of neutral oxygen vacancies was 0.8 eV off."}}, "run_times": {"this_property": ["Our DFT code, r²SCAN single point (20 atoms, 36 k-points): 8 s on 4 vCPUs (AMD EPYC 9R45).", "Our DFT code, HSE06 single point with band energies (20 atoms, 24 k-points, bands at 6 k-points): 1.9 min on 16 vCPUs (AMD EPYC).", "Our DFT code, r²SCAN single point with band energies (20 atoms, 80 k-points, bands at 4 k-points): 14 s on 4 vCPUs (AMD EPYC).", "Our DFT code, r²SCAN DFPT Γ-point phonons, permittivity and Born charges with their ground state (20 atoms, 36 k-points, further k-points of its own for the field's response): 29 s on 16 vCPUs (AMD EPYC).", "pydefect, finite-size charge corrections, 18 runs: 1 to 3 s each on 4 vCPUs, summing to 37 s.", "Its runs, timed or not, include those on the perfect crystal, and any on an element, but not those behind its hull of competing phases."]}}